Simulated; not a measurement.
{"formula": "La3MnPt8", "space_group": "R3m", "property": "magnetocrystalline anisotropy and orbital moments", "method": {"name": "r²SCAN with spin–orbit coupling, in the projected form, by second variation, summed by tetrahedra", "program": "dft", "known_error": "On 20 ferromagnetic metals in our tests, given their measured structures and orders, it had the measured easy direction for 16 and the anisotropy constant within a factor of two for 10, but another order can reverse its sign. r²SCAN has no unique form for spins that can tilt. On 60 random magnets with small cells, in the DFT code but with smearing, older PAW data and coarser k-meshes, the spin–orbit part in its multicollinear form, which we trust less, differed from the projected form's by a median of 21%, and had the other sign for 6. In the projected form, second variation came within 10% of self-consistent runs for 56 of the 58 of those that had both."}, "notes": ["These values belong to the calculated collinear order, which may well not be the real one, and another order would have others.", "With so heavy an element, second variation can be a third off a self-consistent result.", "The anisotropy is for 0 K, and includes the dipolar energy. We haven't tested the orbital moments against measurements.", "An element's sites are numbered as they come in the structure.", "The remaining notes are on the crystal's structure and ground state.", "r²SCAN can give a metal moments that are too large, or that the real one lacks, and can choose the wrong order."], "caution": "Some of these results are doubtful; see the notes after them.", "values": {"anisotropy_constant_MJ_per_m3": 0.093, "anisotropy_energy_meV_per_magnetic_atom": 0.13, "easy_axis": "c", "direction_is_clear_of_the_k_point_error": false, "spin_magnetisation_T": 0.24, "orbital_moments_μB": {"spins along c": {"La2": -0.005, "Mn": 0.007, "Pt1": 0.019, "Pt2": 0.008, "Pt3": 0.008, "Pt4": 0.008}, "spins along a": {"La2": 0.0, "Mn": 0.019, "Pt1": 0.013, "Pt2": 0.007, "Pt3": 0.011, "Pt4": 0.007}}}, "structure": {"cell": {"a": 5.48, "c": 26.771}, "sites": [["La", "3a", 0, 0, 0], ["La", "3a", 0, 0, 0.1289], ["La", "3a", 0, 0, 0.5158], ["Mn", "3a", 0, 0, 0.6446], ["Pt", "3a", 0, 0, 0.317], ["Pt", "3a", 0, 0, 0.8177], ["Pt", "9b", 0.1672, 0.8328, 0.4], ["Pt", "9b", 0.1674, 0.8326, 0.9019]], "relaxed_in": "r²SCAN", "starting_structure": "a calculated one from the Alexandria database"}, "ground_state": {"method": "r²SCAN", "program": "dft", "energy_above_hull_meV_per_atom": 68, "magnetic_order": "ferromagnetic", "kind_of_order_is_decided_in_this_method": false}, "notes_on_the_results": {"notes": ["Spin–orbit coupling is added to the collinear state by second variation. In r²SCAN the spin moments within atomic spheres are Mn 4.46, Pt1 0.06, Pt3 0.04 μB.", "The easy axis comes out as c. Spins at right angles to it, along a, cost 0.135 meV per magnetic atom more, so K = 0.093 MJ/m³, to within about 0.085 from the k-points and how they are summed. K is too near its error, so which direction is easier isn't settled.", "In meV per magnetic atom, the energy along a less that along c is made of +0.152 from spin–orbit coupling in second variation with smearing, +0.010 from removing the smearing and −0.027 from the dipolar fields between the atoms (without a sample's shape). Half the change in each element's spin–orbit energy is La −0.052, Mn −0.163, Pt +0.322. That splits what two elements cause together equally between them, and would add up to the first part if second order were exact.", "Orbital moments are means over a site's atoms, projected on orthogonalised (Löwdin) atomic orbitals, in second variation, and positive where parallel to the atom's spin.", "The anisotropy field 2|K|/M would be 0.98 T and the hardness 1.43, but no field, magnetic hardness or energy product is given as a value, since K's sign isn't settled.", "The dipolar part is summed over the spin density of the run without spin–orbit coupling. It leaves out each atom's field on itself, taking an atom to be all the points that lie nearest to it.", "In its projected form, r²SCAN sees the spin density only along the direction that is being tested, so a tilt of the spins away from that direction has no exchange field.", "By the DFT code's own check, second variation's spin–orbit part may be off even in sign, through terms of higher order in the coupling or too coarse a k-mesh.", "The finest k-mesh has 5,292 points. The directions' energies are summed on it by tetrahedra, which have no smearing but converge more slowly with the k-mesh. The density, the spin and orbital moments and the elements' shares have a Gaussian smearing of 0.1 eV. The PAW data and the cutoff, of 627 eV, are the defaults of the DFT code.", "The remaining notes are on the crystal's structure and ground state.", "The magnetic order is undecided, since the lowest states are too close to rank with confidence."]}, "run_times": {"this_property": ["r²SCAN single point (12 atoms, 196 k-points, spin-polarised): 85 s on 8 vCPUs (Intel Xeon).", "NumPy and SciPy, dipolar sum over the spin density: 13 s on 8 vCPUs (Intel Xeon).", "r²SCAN single point with force-theorem magnetic anisotropy, continued from the converged state, 2 runs (12 atoms, 196 k-points, spin-polarised): 12 min (1,568-point k-mesh for the non-self-consistent bands) and 32 min (5,292-point k-mesh for the non-self-consistent bands) on 8 vCPUs (Intel Xeon).", "Together these used 6.1 vCPU-hours."]}}